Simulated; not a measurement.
{"formula": "Y3BiTe2", "space_group": "Immm", "property": "band gap", "method": {"name": "HSE06, without phonons or spin–orbit coupling, but for the values that name the coupling", "program": "dft", "known_error": "In our tests HSE06 closed several narrow gaps, of up to 0.3 eV, and an optical one of 0.75 eV. A zero can also be false where the real crystal has a lower symmetry."}, "notes": ["The calculation keeps the crystal's symmetry, so it could miss a gap that needs orbitals or charges to order, or atoms to pair."], "values": {"band_gap_eV": 0.0, "band_gap_with_spin_orbit_eV": 0.0}, "structure": {"cell": {"a": 4.393, "b": 6.191, "c": 13.088}, "sites": [["Y", "2a", 0, 0, 0], ["Y", "4i", 0, 0, 0.3333], ["Bi", "2d", 0.5, 0, 0.5], ["Te", "4j", 0.5, 0, 0.1665]], "relaxed_in": "r²SCAN+rVV10", "starting_structure": "a calculated one from the Alexandria database"}, "ground_state": {"method": "r²SCAN+rVV10", "program": "dft", "energy_above_hull_meV_per_atom": 14, "band_gap_eV": 0.0, "band_gap_with_spin_orbit_eV": 0.0, "magnetic_order": "none"}, "notes_on_the_results": {"notes": ["When HSE06 is made self-consistent with spin–orbit coupling, there is still no gap."]}, "run_times": {"this_property": ["HSE06 single point with band energies (6 atoms, 72 k-points, bands at 5 k-points): 82 s on 16 vCPUs (AMD EPYC).", "r²SCAN+SOC single point with band energies (6 atoms, 144 k-points, with a search for the band edges over many further k-points): 15 s on 16 vCPUs (AMD EPYC).", "HSE06+SOC single point with band energies (6 atoms, 72 k-points, bands at 3 k-points): 2.2 min on 16 vCPUs (AMD EPYC).", "r²SCAN single point, 2 runs (6 atoms): 6 s (48 k-points) and 14 s (480 k-points) on 4 vCPUs (AMD EPYC).", "r²SCAN single point with band energies (6 atoms, 243 k-points, bands at 220 k-points): 7 s on 16 vCPUs (AMD EPYC).", "Together these used 65 vCPU-minutes."]}}